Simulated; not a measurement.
{"formula": "Ca2SiTe4", "space_group": "Pnma", "property": "refractive index and optical absorption", "method": {"name": "r²SCAN+rVV10 by independent particles, moved to HSE06's gap, without excitons, local fields, phonons or spin–orbit coupling", "program": "dft", "known_error": "In our tests on 54 crystals with direct gaps over 1.2 eV, it missed the refractive index measured below the gap by 3% on average, while Abbe numbers were about a quarter too high, and absorption near the edge was often only half the measured."}, "notes": ["If p, d or f levels of Te form a band edge, spin–orbit coupling mixes them, which can brighten a weak or forbidden transition, though not one that parity forbids.", "The onsets share the error of HSE06's gap. In our tests on 150 semiconductors to which it gave 1 to 4 eV, HSE06 missed the measured gap by 0.3 eV on average, and was up to about 1 eV too narrow in ionic ones.", "The remaining notes are on the crystal's structure and ground state.", "The gap in r²SCAN+rVV10 is typically 20 to 30% too narrow, by our tests.", "With spin–orbit coupling a gap in r²SCAN+rVV10 is usually too narrow, so it needn't be nearer the real one than the gap without."], "caution": "Some of these results are doubtful; see the notes after them.", "values": {"refractive_index_at_long_wavelengths": 2.46, "electronic_permittivity": 6.07, "refractive_index_at_589_nm": 2.69, "refractive_index_at_589_nm_by_polarisation": {"along a": 2.69, "along b": 2.63, "along c": 2.76}, "birefringence_at_long_wavelengths": 0.097, "birefringence_at_589_nm": 0.133, "abbe_number": null, "onset_of_direct_absorption_at_1_per_μm_eV": 2.65, "onset_above_band_gap_eV": 0.48, "onset_of_direct_absorption_at_10_per_μm_eV": 2.99, "direct_absorption_at_589_nm_per_μm": 0, "efficiency_of_an_ideal_solar_cell_0.5_μm_thick_by_direct_absorption_percent": 9.1}, "structure": {"cell": {"a": 15.109, "b": 9.156, "c": 7.101}, "sites": [["Ca", "4a", 0, 0, 0], ["Ca", "4c", 0.2293, 0.25, 0.474], ["Si", "4c", 0.4091, 0.25, 0.8964], ["Te", "4c", 0.0643, 0.25, 0.7356], ["Te", "4c", 0.4092, 0.25, 0.2479], ["Te", "8d", 0.172, 0.5352, 0.2528]], "relaxed_in": "r²SCAN+rVV10", "starting_structure": "a guess, made by putting other elements into another crystal's structure, and relaxing or resizing it with learned potentials"}, "ground_state": {"method": "r²SCAN+rVV10", "program": "dft", "energy_above_hull_meV_per_atom": 50, "magnetic_order": "none"}, "notes_on_the_results": {"notes": ["Every transition is moved up by 0.47 eV, which makes the least direct gap 2.20 eV, as in HSE06. The band gap in HSE06 is 2.16 eV, and without phonons nothing is absorbed between the two.", "The transition across r²SCAN+rVV10's least direct gap, at Γ, is forbidden or nearly so: its Kane energy 2|p|²/m is under 0.01 eV. The first transition at that point whose mean Kane energy is 1 eV or more lies 0.51 eV higher.", "Direct absorption that is under 1 per μm, but can still matter in a thick piece, begins at the least direct gap of 2.20 eV.", "The polarisations' onsets lie close together: their spread, from where one reaches 1 per μm to where all do, is 0.06 eV.", "Up to 9 eV, the mean ε₂, smoothed by 0.1 eV, has a peak of 11 at 5.6 eV.", "The mean index rises by 0.2645 from 656 to 486 nm, for an Abbe number of 6.4, which doesn't count, since the crystal absorbs at or near those wavelengths.", "Sunlight (AM1.5G) offers 11.3 mA/cm² above the band gap of 2.16 eV, of which a film 500 nm thick on a mirror, with no reflection at its front, absorbs 5.4. With only the radiative loss of a perfect absorber with that gap, a film's efficiency would be 9.1%.", "Spin–orbit coupling, which is left out, narrows the least direct gap by 0.28 eV, and may move the onsets by as much. The absorption at 589 nm could then be much stronger.", "The remaining notes are on the crystal's structure and ground state.", "The ground state's band edges weren't searched for again with spin–orbit coupling, so its gap with that may be too wide."]}, "run_times": {"this_property": ["HSE06 single point with band energies (28 atoms, 8 k-points, bands at 5 k-points): 40 s on 32 vCPUs (AMD EPYC).", "r²SCAN+rVV10 single point with independent-particle optics (28 atoms, 16 k-points, 383 bands, k·p interpolation between the k-points): 6.4 min on 4 vCPUs (AMD EPYC).", "r²SCAN+rVV10 single point with independent-particle optics (28 atoms, 16 k-points, 1 k-point for the optics, 97 empty bands): 40 s on 16 vCPUs (AMD EPYC).", "Together these used 58 vCPU-minutes."]}}